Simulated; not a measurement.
{"series": "Capture at the (+1/0) level of Ga_Si in 4H-SiC, alone and with a neighbouring defect", "what_changes": "the neighbour", "about": "These values are gathered from the members' own records, and the series may have further members that aren't given here. A pair of members is compared in the methods that have both. The methods disagree on it if two put it in opposite orders, each by more than any stated margin, and it's otherwise too close to tell if one is within that margin. Signs are counted likewise. A percentage is null where the mean size is within the margin. Agreement between methods doesn't show that they're right.", "quantities": [{"quantity": "the level above the valence band, in eV", "methods_and_checks": ["DFT, in supercells of 120 to 224 sites, with the screened hybrid HSE06, r²SCAN with 1/ε∞ of exact exchange (DD-r²SCAN), the middle-range hybrid HISS and plain r²SCAN. Each has its own band edges and its own curves, along the line between the two charges' minima. A small v is a vacancy. HSE06's levels passed their lab check, missing 55 measured ones, mostly in Si, Ge and GaN, by 0.13 eV on average (10% of the gap), while HISS's and r²SCAN's failed it. HSE06's differences within a host missed by 0.14 eV, nearly their own mean size, its only three in oxides were about 0.4 eV too shallow, and no gate oxide or silicon nitride was checked."], "members": [{"member": "Ga_Si–v_C", "note": "It lies on the hexagonal site of Si and the quasi-cubic site of C.", "HSE06": 2.09, "DD-r²SCAN": 2.18, "r²SCAN": 1.65}, {"member": "Ga_Si–O_C", "note": "It lies on the hexagonal site of Si and the quasi-cubic site of C. Its own record has further notes.", "HSE06": 2.73, "DD-r²SCAN": 2.84, "HISS": 3.11, "r²SCAN": 2.28}, {"member": "Ga_Si–O_i", "note": "It lies on the quasi-cubic site of Si.", "HSE06": 0.56, "DD-r²SCAN": 0.57, "HISS": 0.68, "r²SCAN": 0.2}, {"member": "F_C–Ga_Si", "note": "It lies on the hexagonal site of Si and the quasi-cubic site of C. +1 is never the stable charge. Its own record has further notes.", "HSE06": 1.56, "DD-r²SCAN": 1.72, "HISS": 1.95, "r²SCAN": 1.19}, {"member": "Ga_Si–Si_C", "note": "It lies on the hexagonal site of Si and the quasi-cubic site of C. Its own record has further notes.", "HSE06": 0.62, "DD-r²SCAN": 0.67, "HISS": 0.76, "r²SCAN": 0.3}, {"member": "Ga_Si–S_C", "note": "It lies on the hexagonal site of C and the hexagonal site of Si. Its own record has further notes.", "HSE06": 2.96, "DD-r²SCAN": 3.07, "HISS": 3.39, "r²SCAN": 2.46}, {"member": "Cl_C–Ga_Si", "note": "It lies on the hexagonal site of C and the hexagonal site of Si. Its own record has further notes.", "HSE06": 2.51, "DD-r²SCAN": 2.69, "HISS": 2.92, "r²SCAN": 2.09}]}, {"quantity": "the mean of the two charges' relaxation energies, in eV", "methods_and_checks": ["DFT, in supercells of 120 to 224 sites, with the screened hybrid HSE06, r²SCAN with 1/ε∞ of exact exchange (DD-r²SCAN), the middle-range hybrid HISS and plain r²SCAN. Each has its own band edges and its own curves, along the line between the two charges' minima. A small v is a vacancy. These missed their lab check: 20 in HSE06, mostly in GaN, were too large by 0.17 eV on average (53% of their mean), as an offset and not a factor, though changes within a host were good to 28%."], "members": [{"member": "Ga_Si–v_C", "note": "It lies on the hexagonal site of Si and the quasi-cubic site of C.", "HSE06": 0.49, "DD-r²SCAN": 0.5, "HISS": 0.53, "r²SCAN": 0.45}, {"member": "Ga_Si–O_C", "note": "It lies on the hexagonal site of Si and the quasi-cubic site of C. Its own record has further notes.", "HSE06": 0.44, "DD-r²SCAN": 0.57, "HISS": 0.63, "r²SCAN": 0.42}, {"member": "Ga_Si–O_i", "note": "It lies on the quasi-cubic site of Si.", "HSE06": 0.48, "DD-r²SCAN": 0.46, "HISS": 0.57, "r²SCAN": 0.37}, {"member": "F_C–Ga_Si", "note": "It lies on the hexagonal site of Si and the quasi-cubic site of C. +1 is never the stable charge. Its own record has further notes.", "HSE06": 0.98, "DD-r²SCAN": 1.02, "HISS": 1.12, "r²SCAN": 0.91}, {"member": "Ga_Si–Si_C", "note": "It lies on the hexagonal site of Si and the quasi-cubic site of C. Its own record has further notes.", "HSE06": 0.36, "DD-r²SCAN": 0.34, "r²SCAN": 0.27}, {"member": "Ga_Si–S_C", "note": "It lies on the hexagonal site of C and the hexagonal site of Si. Its own record has further notes. HSE06's, DD-r²SCAN's, HISS's and r²SCAN's rest on an extended curve.", "DD-r²SCAN": 0.54, "HISS": 0.61, "r²SCAN": 0.44}, {"member": "Cl_C–Ga_Si", "note": "It lies on the hexagonal site of C and the hexagonal site of Si. Its own record has further notes.", "HSE06": 0.38, "DD-r²SCAN": 0.44, "HISS": 0.49, "r²SCAN": 0.35}]}, {"quantity": "the classical barrier to capturing an electron, in eV, where the level is in the gap and the curves give one under 2.5", "methods_and_checks": ["DFT, in supercells of 120 to 224 sites, with the screened hybrid HSE06, r²SCAN with 1/ε∞ of exact exchange (DD-r²SCAN), the middle-range hybrid HISS and plain r²SCAN. Each has its own band edges and its own curves, along the line between the two charges' minima. A small v is a vacancy. These missed their lab check: half of 16 in HSE06 were 0.12 to 2.3 eV where the measured activation energy is under 0.09, so a high one doesn't show that the real capture is slow."], "members": [{"member": "Ga_Si–v_C", "note": "It lies on the hexagonal site of Si and the quasi-cubic site of C. HSE06's, DD-r²SCAN's, HISS's and r²SCAN's rest on an extended curve."}, {"member": "Ga_Si–O_C", "note": "It lies on the hexagonal site of Si and the quasi-cubic site of C. Its own record has further notes.", "r²SCAN": 0.05}, {"member": "Ga_Si–O_i", "note": "It lies on the quasi-cubic site of Si. HSE06's, DD-r²SCAN's, HISS's and r²SCAN's rest on an extended curve."}, {"member": "F_C–Ga_Si", "note": "It lies on the hexagonal site of Si and the quasi-cubic site of C. +1 is never the stable charge. Its own record has further notes. HSE06's is not found, as the level stops moving."}, {"member": "Ga_Si–Si_C", "note": "It lies on the hexagonal site of Si and the quasi-cubic site of C. Its own record has further notes."}, {"member": "Ga_Si–S_C", "note": "It lies on the hexagonal site of C and the hexagonal site of Si. Its own record has further notes. HSE06's, DD-r²SCAN's, HISS's and r²SCAN's rest on an extended curve.", "HSE06": 0.01, "DD-r²SCAN": 0.0, "HISS": 0.02, "r²SCAN": 0.03}, {"member": "Cl_C–Ga_Si", "note": "It lies on the hexagonal site of C and the hexagonal site of Si. Its own record has further notes. HSE06's is not found, as the level stops moving.", "r²SCAN": 0.09}]}, {"quantity": "the classical barrier to capturing a hole, in eV, where the level is in the gap and the curves give one under 2.5", "methods_and_checks": ["DFT, in supercells of 120 to 224 sites, with the screened hybrid HSE06, r²SCAN with 1/ε∞ of exact exchange (DD-r²SCAN), the middle-range hybrid HISS and plain r²SCAN. Each has its own band edges and its own curves, along the line between the two charges' minima. A small v is a vacancy. These missed their lab check: half of 16 in HSE06 were 0.12 to 2.3 eV where the measured activation energy is under 0.09, so a high one doesn't show that the real capture is slow."], "members": [{"member": "Ga_Si–v_C", "note": "It lies on the hexagonal site of Si and the quasi-cubic site of C."}, {"member": "Ga_Si–O_C", "note": "It lies on the hexagonal site of Si and the quasi-cubic site of C. Its own record has further notes. HSE06's is over 2.5."}, {"member": "Ga_Si–O_i", "note": "It lies on the quasi-cubic site of Si.", "HSE06": 0.01, "DD-r²SCAN": 0.02, "HISS": 0.02, "r²SCAN": 0.01}, {"member": "F_C–Ga_Si", "note": "It lies on the hexagonal site of Si and the quasi-cubic site of C. +1 is never the stable charge. Its own record has further notes. HSE06's, DD-r²SCAN's and r²SCAN's rest on an extended curve.", "HSE06": 0.05, "r²SCAN": 0.01}, {"member": "Ga_Si–Si_C", "note": "It lies on the hexagonal site of Si and the quasi-cubic site of C. Its own record has further notes.", "HSE06": 0.08, "r²SCAN": 0.0}, {"member": "Ga_Si–S_C", "note": "It lies on the hexagonal site of C and the hexagonal site of Si. Its own record has further notes."}, {"member": "Cl_C–Ga_Si", "note": "It lies on the hexagonal site of C and the hexagonal site of Si. Its own record has further notes. DD-r²SCAN's rests on an extended curve."}]}]}